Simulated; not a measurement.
{"formula": "TbVO4", "space_group": "I4_1/amd", "property": "the elastic constants, and the bulk, shear and Young's moduli", "method": {"name": "small strains, starting from the crystal as relaxed in vdW-DF-cx", "program": "VASP 6.6.1", "run_in": "vdW-DF-cx", "as_run": ["VASP strained the relaxed crystal, in vdW-DF-cx."], "in_general": "The cell is strained slightly along each independent direction, its atoms are relaxed, and the elastic constants are read from the stresses, in the ground state's own method and magnetic order. The moduli are Hill's means for a dense polycrystal at 0 K. They say how a perfect crystal gives at first, and nothing of when it yields or breaks. Our DFT code, VASP or ABINIT gives the forces and stresses, and our own scripts fit the constants to them. Outside our DFT code they also relax the atoms, and they correct VASP's stress for its cutoff.", "caveats": ["Our PAW files hold the 4f electrons of Tb in the core, as those of a trivalent ion, so its 4f moments and levels are left out unless a method treats that shell by name."]}, "notes": ["VASP strained the relaxed crystal, in vdW-DF-cx."], "caution": "Some of these results are doubtful; see the notes after them.", "structure": {"origin_choice": 2, "cell": {"a": 7.152, "c": 6.277}, "sites": [["Tb", "4a", 0, 0.75, 0.125], ["V", "4b", 0, 0.25, 0.375], ["O", "16h", 0, 0.0659, 0.2008]], "relaxed_in": "vdW-DF-cx", "starting_structure": "a measured one from the Crystallography Open Database"}, "values": {"bulk_modulus_in_GPa": 138, "shear_modulus_in_GPa": 50, "Young's_modulus_in_GPa": 135}, "notes_on_the_results": {"notes": ["Elastic constants in GPa (atoms relaxed under strains of about 1%, x along a and y in the plane of a and b): C₁₁ = 255, C₁₂ = 48.9, C₁₃ = 84.0, C₃₃ = 315, C₄₄ = 45.7, C₆₆ = 15.4.", "A polycrystal, by Hill's mean: bulk modulus 138 GPa, shear modulus 50.3 GPa, Young's modulus 135 GPa, Poisson's ratio 0.34. The crystal is so anisotropic that the mean is only a rough guide, since Reuss's and Voigt's bounds put the shear modulus between 38.8 and 61.8 GPa."]}, "run_times": {"this_calculation": ["The learned potential PET-OMat, finite-difference Hessian to precondition DFT's relaxation, 4 runs (12 atoms): 10 to 12 s each on 4 vCPUs (AMD EPYC), summing to 45 s.", "VASP, vdW-DF-cx relaxation in a fixed cell for the elastic constants, 4 runs (12 atoms, 5×5×5 k-mesh): from 2.6 min (3 steps) to 6.4 min (4 steps) on 16 vCPUs, summing to 16 min.", "Together these used 4.2 vCPU-hours."]}}